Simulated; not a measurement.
{"material": "amorphous Sb₁₇Ge₁₅Te₄₇S₂₁", "family": "selector and phase-change alloys", "design": {"base": "Te", "second": "Sb", "second_percent": 17, "third": "Ge", "third_percent": 15, "fourth": "S", "fourth_percent": 21}, "nominal_atomic_percent": {"Ge": 15.0, "S": 21.0, "Sb": 17.0, "Te": 47.0}, "method": "One cell of this glass, which learned potentials quenched from the melt and DFT then relaxed. One cell's values scatter about the glass's. The melts were cooled under a load, which was chosen to bring six trial glasses near their measured densities. So fast a quench leaves more disorder than a real glass has, and the composition may really crystallise or unmix. VASP then calculated the cells in r²SCAN+rVV10 at one k-point, without spin. A learned potential proposes how the ions follow a strain or a field, and directions in which it slides are pinned. That can leave one cell's modulus a fifth too high. The moduli are Voigt's averages, an upper bound. Neighbours are counted within 0.4 Å of the sum of their covalent radii but not across four-membered rings, and their means are over the atoms. The mean bond length averages each kind of bond's median. The formation energy is from the elements' crystals and molecules, with no correction. The electrons' responses are plain r²SCAN's. The spectrum is of independent electrons on a finer mesh, with the empty bands raised by HSE06's shift. Tauc's line is fitted where α is 100,000 to 400,000 per cm. The index is at 1550 nm, from that spectrum alone. The index leaves out the defects' absorption, below the Tauc gap or under 0.25 eV in r²SCAN. A nearly gapless cell's index can be a fifth from the others'.", "check_against_measurements": {"summary": "Against measurements on chalcogenide films and glasses, this method's mean error, and its root-mean-square error in a change, were: density 3% low and 4% (32 cases, and 1 with no value); Young's modulus 14% low and 20% (32 cases); index 7% high and 11% (18 cases); dielectric constant κ 4% high and 24% (8 cases, and 2 with no value); Tauc gap 22% low and 29% (27 cases). Over amorphous materials of all sorts, they were 1% high and 2% for 50 bond lengths, and 1% high and 13% for 53 coordination numbers. Between like materials the Tauc gap did no better than predicting no change. There were too few cases to judge dielectric constant κ. No formation energy or thermal conductivity was compared.", "properties": {"density": {"bar": "met", "least_change_taken_as_resolved": "10%"}, "Young's modulus": {"bar": "missed, with an error in a change of 20%, against a bar of 13% and 44% for predicting no change", "least_change_taken_as_resolved": "22%"}, "refractive index": {"bar": "missed, with an error in a change of 11%, against a bar of 3.5% and 22% for predicting no change", "least_change_taken_as_resolved": "13%"}, "mean bond length": {"bar": "missed, with an error in a change of 2.7% among films, against a bar of 2% and 22% for predicting no change", "least_change_taken_as_resolved": "4%"}, "mean coordination number": {"bar": "missed, with an error in a change of 13% (15% among films), against a bar of 10% and 69% for predicting no change", "least_change_taken_as_resolved": "17%"}}, "failed": {"Tauc gap, between like materials": "an error in a change of 29%, against a bar of 9% and 24% for predicting no change"}}, "atoms_in_the_cell": {"Ge": 15, "S": 21, "Sb": 18, "Te": 48}, "density_g_per_cm3": 5.02, "youngs_modulus_gpa": 20.371, "mean_coordination": 2.471, "mean_bond_length_angstrom": 2.639, "formation_energy_ev_per_atom": -0.05, "bulk_modulus_gpa": 15.185, "shear_modulus_gpa": 7.98, "failures": [], "structure_from_the_learned_potential": {"cubic_cell_side_angstrom": 14.805, "positions_angstrom": {"Ge": [[8.614, 6.269, 4.396], [7.269, 11.14, 12.06], [5.667, 7.213, 12.935], [13.679, 11.808, 6.131], [6.576, 14.723, 3.305], [8.468, 7.662, 7.721], [6.587, 0.297, 10.134], [8.852, 8.269, 11.598], [3.249, 7.235, 2.954], [6.86, 14.783, 14.342], [2.338, 5.5, 6.029], [12.251, 14.598, 3.679], [13.136, 5.696, 1.917], [0.13, 12.956, 2.261], [3.019, 5.12, 13.871]], "S": [[5.144, 13.024, 3.34], [5.176, 5.832, 14.626], [11.6, 4.281, 2.724], [5.414, 13.114, 14.282], [6.281, 1.373, 4.955], [1.909, 7.766, 1.228], [1.563, 1.193, 11.871], [3.654, 5.981, 7.796], [2.208, 7.443, 4.918], [7.172, 9.307, 10.578], [10.184, 6.468, 6.087], [0.193, 4.332, 12.753], [14.448, 14.32, 4.03], [12.373, 12.962, 7.761], [7.109, 6.098, 8.838], [8.495, 13.625, 3.7], [9.661, 2.874, 14.595], [9.576, 7.489, 2.768], [7.954, 11.152, 1.534], [6.531, 1.221, 1.464], [12.191, 0.504, 1.555]], "Sb": [[5.857, 5.226, 6.921], [12.78, 8.795, 12.744], [1.233, 11.498, 8.313], [10.257, 2.003, 12.297], [11.313, 8.394, 4.802], [7.101, 11.525, 3.814], [11.276, 10.453, 8.752], [2.844, 1.379, 2.73], [3.913, 14.108, 12.527], [10.338, 13.55, 6.42], [7.275, 8.953, 0.746], [9.765, 1.095, 1.507], [5.078, 14.66, 6.516], [1.034, 3.917, 10.513], [0.639, 2.233, 13.988], [14.526, 14.725, 10.828], [2.448, 10.184, 1.215], [9.772, 5.224, 1.346]], "Te": [[9.451, 9.755, 13.667], [8.184, 3.912, 3.58], [8.167, 3.164, 8.696], [4.999, 1.816, 8.602], [5.042, 9.621, 7.881], [0.736, 4.693, 1.661], [4.704, 9.426, 2.867], [9.017, 0.477, 9.074], [11.195, 1.32, 5.418], [3.437, 2.539, 14.629], [5.288, 12.759, 10.329], [3.727, 3.665, 4.811], [13.4, 11.001, 10.901], [10.678, 4.191, 8.817], [14.771, 4.683, 6.677], [6.583, 7.575, 5.359], [13.858, 9.749, 0.405], [4.725, 5.14, 2.655], [11.509, 12.097, 4.163], [10.718, 7.795, 9.841], [13.684, 7.422, 3.768], [7.032, 11.592, 7.628], [12.988, 12.395, 0.557], [13.235, 9.151, 6.953], [12.058, 6.252, 14.448], [6.516, 1.731, 12.387], [9.251, 10.421, 6.405], [3.169, 10.939, 6.308], [2.985, 10.548, 10.505], [5.232, 9.684, 13.704], [1.858, 14.18, 8.794], [2.047, 14.034, 0.929], [11.193, 4.58, 11.518], [0.199, 6.56, 9.727], [0.224, 2.35, 3.066], [11.491, 12.839, 11.791], [0.578, 7.95, 12.135], [9.289, 13.897, 14.379], [13.482, 2.084, 9.358], [7.978, 6.051, 12.555], [0.655, 1.871, 7.272], [1.939, 12.048, 12.605], [3.998, 7.099, 10.959], [3.954, 4.388, 11.374], [0.943, 10.882, 3.543], [9.278, 12.226, 10.247], [12.727, 0.971, 13.097], [2.527, 0.03, 5.358]]}}, "structure_relaxed_by_dft": {"cubic_cell_side_angstrom": 14.939, "positions_angstrom": {"Ge": [[8.675, 6.388, 4.526], [7.384, 11.298, 12.262], [5.682, 7.279, 13.057], [13.688, 12.047, 6.228], [6.619, 14.776, 3.262], [8.504, 7.859, 7.858], [6.686, 0.338, 10.222], [8.891, 8.372, 11.708], [3.309, 7.227, 2.948], [6.85, 14.927, 14.449], [2.446, 5.475, 6.053], [12.353, 14.709, 3.668], [13.248, 5.724, 2.041], [0.163, 13.041, 2.2], [2.976, 5.244, 13.933]], "S": [[5.211, 13.064, 3.333], [5.135, 5.894, 14.725], [11.724, 4.289, 2.87], [5.445, 13.219, 14.396], [6.324, 1.292, 4.917], [1.931, 7.823, 1.254], [1.637, 1.24, 11.837], [3.716, 5.979, 7.844], [2.246, 7.399, 4.915], [7.236, 9.469, 10.714], [10.217, 6.647, 6.258], [0.115, 4.32, 12.823], [14.586, 14.453, 3.925], [12.33, 13.101, 7.877], [7.222, 6.14, 8.92], [8.559, 13.713, 3.624], [9.831, 2.908, 14.75], [9.668, 7.507, 2.84], [8.064, 11.186, 1.533], [6.513, 1.194, 1.444], [12.237, 0.445, 1.534]], "Sb": [[5.977, 5.341, 6.988], [12.928, 8.889, 12.866], [1.319, 11.536, 8.459], [10.359, 2.047, 12.437], [11.406, 8.536, 4.975], [7.208, 11.583, 3.801], [11.302, 10.587, 8.884], [2.85, 1.395, 2.709], [3.91, 14.187, 12.652], [10.34, 13.704, 6.479], [7.363, 8.998, 0.711], [9.821, 1.054, 1.426], [5.1, 14.75, 6.511], [0.966, 3.985, 10.556], [0.703, 2.195, 13.969], [14.71, 14.834, 10.884], [2.553, 10.224, 1.235], [9.88, 5.245, 1.533]], "Te": [[9.536, 9.861, 13.777], [8.303, 3.961, 3.909], [8.308, 3.234, 8.74], [5.095, 1.791, 8.618], [5.121, 9.771, 7.92], [0.728, 4.77, 1.693], [4.787, 9.42, 2.911], [9.151, 0.546, 9.124], [11.318, 1.287, 5.43], [3.427, 2.681, 14.798], [5.369, 12.954, 10.425], [3.823, 3.669, 4.766], [13.534, 11.017, 10.948], [10.837, 4.254, 8.996], [0.057, 4.69, 6.675], [6.67, 7.759, 5.457], [14.055, 9.837, 0.395], [4.971, 5.235, 2.771], [11.625, 12.231, 4.235], [10.752, 7.875, 9.934], [13.744, 7.418, 3.952], [7.088, 11.745, 7.724], [13.175, 12.493, 0.466], [13.32, 9.335, 7.04], [12.098, 6.353, 14.754], [6.372, 1.752, 12.515], [9.274, 10.562, 6.445], [3.168, 10.941, 6.349], [3.102, 10.626, 10.578], [5.259, 9.754, 13.857], [1.817, 14.284, 8.814], [2.122, 14.13, 0.914], [11.217, 4.675, 11.718], [0.24, 6.684, 9.927], [0.19, 2.297, 2.917], [11.741, 13.072, 11.848], [0.6, 7.967, 12.375], [9.289, 14.051, 14.375], [13.559, 2.014, 9.385], [8.039, 6.155, 12.734], [0.608, 1.899, 7.337], [1.975, 12.066, 12.678], [4.064, 7.135, 11.028], [3.919, 4.426, 11.433], [0.943, 10.94, 3.51], [9.399, 12.392, 10.481], [12.805, 0.948, 13.194], [2.543, 0.098, 5.392]]}}, "run_times": ["melt and quench on a learned NEP in LAMMPS, and an anneal on PET-MAD-S 1.6, 6 runs (98 to 102 atoms): 1,481 to 1,563 s each on 4 vCPUs (AMD EPYC).", "r²SCAN+rVV10 relaxation in VASP, 6 runs (98 to 102 atoms): 431 to 2,203 s each on 16 vCPUs (Intel Xeon).", "r²SCAN response to a field in VASP, 4 runs (98 to 102 atoms): 1,371 to 12,313 s each on 16 vCPUs (AMD EPYC, Intel Xeon).", "r²SCAN+rVV10 force constants in VASP, 3 runs (98 to 102 atoms): 508 to 879 s each on 16 vCPUs (AMD EPYC, Intel Xeon).", "r²SCAN+rVV10 elastic constants in VASP, 6 runs (98 to 102 atoms): 858 to 1,607 s each on 16 vCPUs (AMD EPYC, Intel Xeon).", "HSE06 levels in VASP, 4 runs (98 to 102 atoms): 191 to 247 s each on 16 vCPUs (Intel Xeon).", "r²SCAN optical spectrum in VASP, 4 runs (98 to 102 atoms): 481 to 711 s each on 16 vCPUs (Intel Xeon)."]}